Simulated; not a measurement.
{"formula": "CrPd5Te", "space_group": "P4/mmm", "property": "magnetic ground state among collinear orders", "method": {"name": "r²SCAN", "program": "dft", "known_error": "On metals of V to Ni other than oxides and halides in our tests, it told rightly whether a magnet has a net moment or is an antiferromagnet in 82 of 96, made strong magnets' net moments 14% too large on average, and gave moments to 13 of 22 that have no magnetic order. Its competing phases and elements may have used any of our builds. Put on one zero, their energies agreed within 0.13 meV per atom in nine of ten, but about one magnetic run in fifty ended in another state."}, "notes": ["The moments are spins alone, and a site's is that within a sphere whose radius is about 0.4 of its atom's shortest bond.", "The values with spin–orbit coupling rest on a further run, with no atom moved and the spins started along c. All the others leave it out.", "Plain r²SCAN's moments in the antiferromagnetic metals that we tested were about right where the measured ones are large, but 1 to 2 μB too high where those are about 2 μB or less. Plain r²SCAN also gives moments, small or large, to many metals that have no magnetic order."], "caution": "Some of these results are doubtful; see the notes after them.", "values": {"magnetic_order": "antiferromagnetic", "kind_of_order_is_decided_in_this_method": true, "net_moment_μB_per_formula_unit": 0.0, "site_moments_μB": {"Cr": [3.57, -3.57]}, "with_spin_orbit": {"sizes_of_spin_moments_μB": {"Cr": 3.57}}, "without_it_on_the_same_k_points": {"sizes_of_spin_moments_μB": {"Cr": 3.57}}, "list_of_orders": [{"order": "the ground state's order (spins opposed in all of the Cr–Cr pairs at 3.98 Å and all at 7.43 Å)", "energy_meV_per_magnetic_atom": -61}, {"order": "spins opposed in all of the Cr–Cr pairs at 3.98 Å and none at 7.43 Å", "energy_meV_per_magnetic_atom": -30}, {"order": "parallel spins", "energy_meV_per_magnetic_atom": 0}, {"order": "spins opposed in half of the Cr–Cr pairs at 3.98 Å and all at 7.43 Å", "energy_meV_per_magnetic_atom": 29}]}, "structure": {"cell": {"a": 3.981, "c": 7.446}, "sites": [["Cr", "1a", 0, 0, 0], ["Pd", "1c", 0.5, 0.5, 0], ["Pd", "4i", 0, 0.5, 0.2591], ["Te", "1d", 0.5, 0.5, 0.5]], "relaxed_in": "r²SCAN", "starting_structure": "a calculated one from the Alexandria database"}, "ground_state": {"method": "r²SCAN", "program": "dft", "energy_above_hull_meV_per_atom": 18}, "notes_on_the_results": {"notes": ["By their coarse meshes of k-points, the list's energies can be several meV off.", "Spins are opposed in all of the Cr–Cr pairs at 3.98 Å and in none at 5.63 Å. The spins form alternating (111) layers, 2.6 Å apart.", "This is the lowest state found from six collinear starts. The list's distances and energies, per Cr, are from rougher runs with fewer k-points, on the structure relaxed from parallel spins. With the two compared states relaxed and with the full k-points, this state lies 49 meV per Cr below parallel spins. The list leaves out further states, from +39 up."]}}